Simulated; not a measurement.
{"formula": "C5H7Cl3N2O", "space_group": "P2_1/c", "property": "orbital make-up of the electronic states", "method": {"name": "r²SCAN+rVV10, with Löwdin's projections of the states", "program": "our DFT code", "known_error": "In our tests on 61 crystals, our DFT code and VASP agreed within 0.05 eV on a centre and 1 point on a share nine times in ten, but another choice of orbitals often changes a share by 10 to 60% of itself, and typically moves a centre by 0.1 eV, or by 0.3 for an early metal's d and 0.7 for a metal's p."}, "notes": ["Our DFT code projects the states on free atoms' orbitals, made orthogonal by Löwdin's method, and our own script averages over energy, so counts and shares are approximate.", "A shell's centre is the mean energy of the middle 80% of its filled states, over all its element's atoms, and its marks are the means around their 10% and 90% points. Its count includes its share of the bonds, so a formally empty shell has one too.", "Energies are from the valence-band top, and states are counted down to −12 eV. A shell may have gaps between its marks, so its centre is a mean and needn't be a level. Weight in a distant band can pull a mark far out, and the centre too.", "The shares of the highest filled and the lowest empty state are means over any states that are degenerate with them. Those within 0.3 eV can differ, since a flatter band nearby can outweigh that state.", "The rest of the states lies in shells that aren't named, such as most elements' outer s, or in no orbital, as between the atoms.", "The remaining notes are on the crystal's structure and ground state.", "In a crystal of molecules, the gap in r²SCAN+rVV10 was typically 35 to 45% narrower than by G₀W₀ in our tests."], "caution": "Some of these results are doubtful; see the notes after them.", "values": {"filled_shells": {"C 2p": {"electrons_per_atom": 2.4, "centre_eV": -5.73, "lower_mark_eV": -9.6, "upper_mark_eV": -1.4}, "H 1s": {"electrons_per_atom": 0.5, "centre_eV": -7.13, "lower_mark_eV": -9.4, "upper_mark_eV": -4.5}, "O 2p": {"electrons_per_atom": 5.0, "centre_eV": -4.2, "lower_mark_eV": -7.7, "upper_mark_eV": -1.8}, "N 2p": {"electrons_per_atom": 3.6, "centre_eV": -6.26, "lower_mark_eV": -10.0, "upper_mark_eV": -1.4}, "Cl 3p": {"electrons_per_atom": 5.2, "centre_eV": -2.65, "lower_mark_eV": -6.1, "upper_mark_eV": -1.3}}, "shares_within_0.3_eV_of_the_valence_band_top_percent": {"C 2p": 46, "N 2p": 32, "Cl 3p": 21, "the rest": 1}, "shares_within_0.3_eV_of_the_conduction_band_bottom_percent": {"C 2p": 72, "N 2p": 20, "Cl 3p": 3, "the rest": 6}, "shares_of_the_highest_filled_state_percent": {"C 2p": 46, "N 2p": 28, "Cl 3p": 24, "the rest": 1}, "shares_of_the_lowest_empty_state_percent": {"C 2p": 72, "N 2p": 20, "Cl 3p": 2, "the rest": 6}}, "structure": {"cell": {"a": 6.57, "b": 16.8, "c": 7.71, "beta": 94.55}, "sites": [["C", "4e", 0.0197, 0.0219, 0.2309], ["C", "4e", 0.0433, 0.1656, 0.2553], ["C", "4e", 0.1183, 0.0915, 0.199], ["C", "4e", 0.1564, 0.5238, 0.1773], ["C", "4e", 0.2272, 0.5949, 0.1209], ["H", "4e", 0.0793, 0.5343, 0.6869], ["H", "4e", 0.0568, 0.2148, 0.7707], ["H", "4e", 0.1835, 0.7166, 0.1183], ["H", "4e", 0.2558, 0.2426, 0.1628], ["H", "4e", 0.3614, 0.6022, 0.0501], ["H", "4e", 0.432, 0.7009, 0.8335], ["H", "4e", 0.4531, 0.7376, 0.4839], ["O", "4e", 0.4775, 0.2174, 0.5658], ["N", "4e", 0.1259, 0.6623, 0.1553], ["N", "4e", 0.1247, 0.2359, 0.2255], ["Cl", "4e", 0.2446, 0.6598, 0.6149], ["Cl", "4e", 0.2804, 0.0633, 0.6329], ["Cl", "4e", 0.334, 0.0919, 0.0876]], "relaxed_in": "r²SCAN+rVV10", "starting_structure": "a measured one from the Crystallography Open Database"}, "ground_state": {"method": "r²SCAN+rVV10", "program": "our DFT code", "energy_above_hull_meV_per_atom": 178, "magnetic_order": "none"}, "notes_on_the_results": {"notes": ["What a shell has below the lowest energy that is counted, as in the 2s bands of N, O and F, is left out, so its count can be short. That limit may run through a band here, so the marks and centres of N 2p may depend on it."]}, "run_times": {"this_property": ["Our DFT code, r²SCAN+rVV10 single point with density of states (72 atoms, 48 k-points, 288-point k-mesh for the density of states): 4.8 min on 16 vCPUs (Intel Xeon)."]}}